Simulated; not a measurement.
{"formula": "Zr2Ru4Ga3", "space_group": "C2/m", "property": "orbital make-up of the electronic states", "method": {"name": "r²SCAN, with Löwdin's projections of the states", "program": "our DFT code", "known_error": "In our tests on 61 crystals, our DFT code and VASP agreed within 0.05 eV on a centre and 1 point on a share nine times in ten, but another choice of orbitals often changes a share by 10 to 60% of itself, and typically moves a centre by 0.1 eV, or by 0.3 for an early metal's d and 0.7 for a metal's p."}, "notes": ["Our DFT code projects the states on free atoms' orbitals, made orthogonal by Löwdin's method, and our own script averages over energy, so counts and shares are approximate.", "A shell's centre is the mean energy of the middle 80% of its filled states, over all its element's atoms, and its marks are the means around their 10% and 90% points. Its count includes its share of the bonds, so a formally empty shell has one too.", "Energies are from the Fermi level, and states are counted down to −12 eV, or −17 for Zr 4d, Ga 4s and Ga 4p. A shell may have gaps between its marks, so its centre is a mean and needn't be a level. Weight in a distant band can pull a mark far out, and the centre too.", "Densities of states are of both spins, and are converged to about 5%, except beside narrow peaks and in dips. Those at the Fermi level are averaged over about 0.1 eV, so beside a steep edge they take in its tail.", "The rest of the states lies in shells that aren't named, such as most elements' outer s, or in no orbital, as between the atoms. Most metals' empty p shells aren't projected on, so their neighbours' counts and shares take in part of that weight."], "caution": "The crystal's structure or ground state is in some doubt; see the notes after the results.", "structure": {"cell": {"a": 7.997, "b": 4.354, "c": 8.061, "beta": 97.01}, "sites": [["Zr", "4i", 0.3112, 0, 0.7744], ["Ru", "4i", 0.039, 0, 0.3507], ["Ru", "4i", 0.349, 0, 0.1075], ["Ga", "2a", 0, 0, 0], ["Ga", "4i", 0.3595, 0, 0.4223]], "relaxed_in": "r²SCAN", "starting_structure": "a calculated one from the Alexandria database"}, "values": {"filled_shells": {"Zr 4d": {"electrons_per_atom": 2.9, "centre_eV": -2.94, "lower_mark_eV": -5.9, "upper_mark_eV": -1.1}, "Ru 4d": {"electrons_per_atom": 7.4, "centre_eV": -2.56, "lower_mark_eV": -4.6, "upper_mark_eV": -1.0}, "Ga 4s": {"electrons_per_atom": 1.0, "centre_eV": -7.51, "lower_mark_eV": -9.5, "upper_mark_eV": -2.8}, "Ga 4p": {"electrons_per_atom": 2.2, "centre_eV": -3.67, "lower_mark_eV": -6.6, "upper_mark_eV": -1.2}}, "states_at_the_fermi_level_per_eV_per_atom": 0.39, "mean_states_per_eV_per_atom_in_ranges_from_the_fermi_level": {"−1.5 to 0 eV": 0.69, "−0.3 to 0 eV": 0.29, "0 to 0.3 eV": 0.54, "0 to 1.5 eV": 0.52}, "shares_at_the_fermi_level_percent": {"Ru 4d": 67, "Zr 4d": 12, "Ga 4p": 12, "Ga 4s": 4, "the rest": 5}, "states_at_the_fermi_level_per_eV_per_atom_of_its_element": {"Zr 4d": 0.21, "Ru 4d": 0.58, "Ga 4s": 0.051, "Ga 4p": 0.14}}, "ground_state": {"method": "r²SCAN", "program": "our DFT code", "energy_above_hull_meV_per_atom": 65, "magnetic_order": "ferromagnetic", "kind_of_order_is_decided_in_this_method": false}, "notes_on_the_results": {"notes": ["Within 1.5 eV of the Fermi level the density of states, per eV and atom and averaged over about 0.1 eV, is highest (1.23) at −1.40 eV. Within 1.5 eV of the Fermi level it is lowest (0.20) at −0.35 eV.", "The remaining notes are on the crystal's structure and ground state.", "The magnetic order is undecided, since the lowest states are too close to rank with confidence. DFT often gives a metal weak moments that the real one lacks, so this one's may not be real."]}, "run_times": {"this_property": ["Our DFT code, r²SCAN single point with density of states (9 atoms, 405 k-points, 2,312-point k-mesh for the density of states, spin-polarised): 89 s on 16 vCPUs (Intel Xeon)."]}}